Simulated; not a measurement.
{"formula": "Ca2Ir3Al", "space_group": "P6_3/mmc", "property": "Bader charges", "method": {"name": "r²SCAN, with Bader's analysis of the density", "program": "our DFT code", "known_error": "In our tests on over 100 crystals, our DFT code's and VASP's mean charges of an element differed by 0.01 e in the median, and by about 0.3 e at most, in perchlorates, where our DFT code's match a calculation with all the electrons."}, "notes": ["A Bader charge is not an oxidation state: in a salt it's usually smaller, and in an alloy it also counts how the atoms share the space.", "Our own script averages the atoms' charges, and gives any maximum of the density on a bond between two like atoms of a non-metal or metalloid to those atoms.", "Electrons between the atoms, as in an electride, count as an atom's unless the density has a maximum there.", "The values leave out spin–orbit coupling."], "caution": "The crystal's structure or ground state is in some doubt; see the notes after the results.", "values": {"mean_charges_e": {"Ca": 1.33, "Ir": -1.52, "Al": 1.9}, "mean_basin_volumes_Å3": {"Ca": 12.2, "Ir": 25.1, "Al": 6.8}}, "structure": {"cell": {"a": 5.519, "c": 8.074}, "sites": [["Ca", "4f", "1/3", "2/3", 0.07], ["Ir", "6h", 0.8273, 0.6546, 0.25], ["Al", "2a", 0, 0, 0]], "relaxed_in": "r²SCAN", "starting_structure": "a calculated one from the Open Quantum Materials Database"}, "ground_state": {"method": "r²SCAN", "program": "our DFT code", "energy_above_hull_meV_per_atom": 28, "magnetic_order": "none"}, "notes_on_the_results": {"notes": ["The remaining notes are on the crystal's structure and ground state.", "Spin–orbit coupling takes the ground state's density of states at the Fermi level from 0.54 to 0.72 per eV per atom. So large a change may come from a sharp peak, and is then unreliable."]}, "run_times": {"this_property": ["Our DFT code, r²SCAN single point with Bader charges (12 atoms, 486 k-points): 49 s on 4 vCPUs (Intel Xeon)."]}}